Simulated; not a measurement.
{"formula": "Mo5Si3", "space_group": "I4/mcm", "property": "a calculation that gave no result", "of": {"calculation": "a search for hops in a learned potential", "settings": {"ion": "Mo", "by": "interstitial"}}, "method": {"name": "a search for hops in a learned potential, for the crystal as relaxed in r²SCAN", "program": "UPET 0.3.1, and the DFT code"}, "structure": {"cell": {"a": 9.64, "c": 4.895}, "sites": [["Mo", "4b", 0, 0.5, 0.25], ["Mo", "16k", 0.0768, 0.2239, 0], ["Si", "4a", 0, 0, 0.25], ["Si", "8h", 0.1672, 0.6672, 0]], "relaxed_in": "r²SCAN", "starting_structure": "a measured one from the Crystallography Open Database"}, "ground_state": {"method": "r²SCAN", "program": "dft", "energy_above_hull_meV_per_atom": 0, "magnetic_order": "none"}, "notes_on_the_results": {"notes": ["No barrier is given for interstitial Mo, since the search in the learned potential failed to reach the saddle of a hop that may decide the barrier, and a second search, in PET-OMat, gave no sound path either. So DFT had no sound path to calculate. The search ran in the learned potential PET-MAD, in a supercell of 48 atoms that repeats every 9.6 Å, with the crystal's lattice held. The interstitial and its saddles were then relaxed again in a cell of 288 atoms (16.9 Å), whose energies are given. The interstitial can rest in several forms. Form A is at (0.25, 0.25, 0.25), with 2 Si at 2.27 Å and 4 Mo at 2.45 Å. Form B, which is 0.64 eV higher, is at (0.35, 0.15, 0.24), with 1 Si at 2.22 Å and 5 Mo at 2.34 to 2.67 Å (1 atom of Si has moved 1.0 Å). Energies are counted from the interstitial's lowest form. The interstitial's lowest hops are one from form B to form B, in which 2 atoms move together, by 2.00 and 2.00 Å, with its saddle at 0.73 eV; one from form A to form B, in which 2 atoms move together, by 3.41 and 2.00 Å, at 0.96 eV; one from form A to form B, of 1.41 Å along ⟨110⟩, at 0.96 eV; one from form A to form A, in which 2 atoms move together, by 3.39 and 2.08 Å, at 1.25 eV; one from form A to form B, in which 2 atoms move together, by 2.09 and 1.91 Å, at 1.32 eV. Of 28 candidate hops, 14 were followed to a saddle. As the potential relaxes them, without DFT, the hops that it followed to a saddle cross the crystal along ⟨110⟩ at 0.96 eV, which is at best an upper limit. That figure doesn't count as a value. Halfway along, and roughly relaxed by the potential in the smaller cell, one hop whose saddle wasn't reached lies at 0.01 eV (though its saddle is probably over 0.71). The search broke down there, so that is no result. Its band had its highest image at 43.72 eV when given up, which is no result either. The search was then repeated with PET-OMat as the potential. As the potential relaxes them, without DFT, the hops that it followed to a saddle cross the crystal along ⟨110⟩ at 0.78 eV, which is at best an upper limit. That figure doesn't count as a value. Halfway along, and roughly relaxed by the potential in the smaller cell, one hop whose saddle wasn't reached lies at 0.80 eV. The search broke down there, so that is no result. Its band had its highest image at 11.29 eV when given up, which is no result either. Every barrier, place, length and energy here, but the perfect crystal's, comes from structures that the learned potential relaxed and DFT didn't. Fixed settings of the search for hops, unless a run says otherwise: BFGS relaxes the defect's forms to 0.015 eV/Å or for 150 steps, whichever comes first. A band starts with 5 to 9 images between its ends, and has springs of 1 eV/Å² and the improved tangent. FIRE moves it to 0.3 eV/Å or for 25 steps, and then, with its top image climbing and looser limits for the others, to 0.04 eV/Å or for 80 steps. A band that passes a resting place is split there. A top image that hasn't settled is then moved on its own, by BFGS. A hop is given up if its ends relax to other places, if over 0.12 eV/Å is left on its top image, or if an atom jumps over 2.2 Å between images. In a larger cell BFGS relaxes each form and saddle to 0.01 eV/Å or for 110 steps, with a saddle kept from moving along its band. Any band still running 120 minutes into the search is stopped, and so is any relaxation at 180 minutes. Within one search, any second potential only recalculates the energies, with no atom moved, and its figures aren't given here."]}, "run_times": {"this_calculation": ["The learned potential PET-MAD, relaxations and nudged elastic bands for an interstitial's hops (49 atoms, at least 14 paths, minima and saddles relaxed again with 289 atoms): 49 min on 16 vCPUs (Intel Xeon).", "The learned potential PET-OMat, relaxations and nudged elastic bands for an interstitial's hops (49 atoms, at least 10 paths, minima and saddles relaxed again with 289 atoms): 25 min on 16 vCPUs (Intel Xeon).", "Together these used 20 vCPU-hours."]}}